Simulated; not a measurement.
{"formula": "Ba3V2O8", "space_group": "R-3m", "property": "barrier to an ion's migration", "of": {"ion": "Ba", "charge": 2, "mechanism": "vacancy", "path": "the easiest"}, "method": {"name": "r²SCAN in a supercell, on paths from nudged elastic bands in the learned potential PET-MAD", "program": "The DFT code, with UPET 0.3.1 and ASE 3.30 for the paths", "known_error": "For doubly charged ions in crystals without moments we have compared only four barriers with measurements, which plain r²SCAN missed by 0.1 to 0.3 eV, three of them too low."}, "notes": ["The barrier is the least energy, above the lowest form of one isolated vacancy, at which the hops that were found join into an endless path. The energy to make the vacancy, its binding to other defects, and zero-point motion are left out.", "The supercell has 52 atoms and repeats every 9.8 Å, with the crystal's lattice held. The vacancy is made by removing Ba²⁺, against a uniform background charge, so no polaron goes with it.", "The potential's own values, the neighbours at the saddle and the size corrections come from structures that the learned potential PET-MAD relaxed and DFT didn't. The potential was trained on r²SCAN, and has no notion of charge.", "Each energy has its own size correction, for the strain between the defect and its periodic copies, which the potential finds in a cell of 312 atoms. By a sum over point charges, the charge's interaction with its copies makes the barrier too high by about 1.2 eV divided by the static permittivity, which wasn't calculated.", "An element's sites are numbered in the order in which the structure lists them.", "Fixed settings of the search for hops, unless a run says otherwise: BFGS relaxes the defect's forms to 0.015 eV/Å or for 150 steps, whichever comes first. A band starts with 5 to 9 images between its ends, and has springs of 1 eV/Å² and the improved tangent. FIRE moves it to 0.3 eV/Å or for 25 steps, and then, with its top image climbing and looser limits for the others, to 0.04 eV/Å or for 80 steps. A band that passes a resting place is split there. A top image that hasn't settled is then moved on its own, by BFGS. A hop is given up if its ends relax to other places, if over 0.12 eV/Å is left on its top image, or if an atom jumps over 2.2 Å between images. In a larger cell BFGS relaxes each form and saddle to 0.01 eV/Å or for 110 steps, with a saddle kept from moving along its band. Any band still running 120 minutes into the search is stopped, and so is any relaxation at 180 minutes.", "Fixed settings of DFT's correction of a hop: it takes up to 10 quasi-Newton steps, which start from the potential's force constants and move no atom over 0.2 Å. They end once the next is predicted to change the energy by under 0.02 eV, or 0.06 after the last that is allowed, and that change is added. A saddle whose first forces reach 0.15 eV/Å (rms) is also tested by a step off it.", "The remaining notes are on the crystal's structure and ground state.", "In our tests on thirteen oxides of pentavalent V, the gap in r²SCAN was from 13% narrower than the measured one to 30% wider, and more often wider."], "caution": "Some of these results are doubtful; see the notes after them.", "values": {"barrier_eV": 0.98, "path_crosses_the_crystal": "in the ab plane", "hops_calculated_in_DFT": [{"between": "Ba2 and Ba2", "length_Å": 3.72, "saddle_above_the_lowest_form_eV": 0.98}], "neighbours_of_the_moving_ion": {"at_the_limiting_saddle": "4 O at 2.59 Å, 4 more O at 3.19 Å and 4 V at 3.51 Å", "nearest_other_atom_there": "O at 3.91 Å", "nearest_O_there_had_they_not_moved": "2.20 Å", "nearest_O_when_it_is_on_its_lattice_site": "10 at 2.62 to 2.95 Å"}, "size_correction_in_the_barrier_eV": 0.14, "by_the_learned_potential_alone": {"barrier_eV": 0.81, "energies_along_the_limiting_hop_without_size_correction_eV": [0.0, 0.09, 0.42, 0.67, 0.41, 0.09, 0.02], "limiting_hop_bows_by_Å": 0.0}}, "structure": {"cell": {"a": 5.79, "c": 21.345}, "sites": [["Ba", "3a", 0, 0, 0], ["Ba", "6c", 0, 0, 0.2051], ["V", "6c", 0, 0, 0.4072], ["O", "6c", 0, 0, 0.3277], ["O", "18h", 0.161, 0.839, 0.5657]], "relaxed_in": "r²SCAN", "starting_structure": "a measured one from the Crystallography Open Database"}, "ground_state": {"method": "r²SCAN", "program": "dft", "energy_above_hull_meV_per_atom": 0, "magnetic_order": "none"}, "notes_on_the_results": {"notes": ["As the potential relaxes it, without DFT, the vacancy is lowest at Ba2. It is 1.51 eV higher at Ba1.", "For the saddle, DFT's energy is that of a structure which the potential relaxed and DFT didn't, since DFT's forces on it were already small.", "On the potential's vacancy and saddle, r²SCAN found forces of 0.08 eV/Å (rms). Relaxing the vacancy in r²SCAN moved atoms by up to 0.09 Å. That took 1 step for the vacancy.", "Joining hops into one network in all three directions takes 2.97 eV, by a calculation that rests partly on structures which only the potential relaxed.", "In the supercell the potential has 0.67 eV for the saddle that limits its own easiest path, and on the same structures, with no atom moved, a second potential, PET-OMat, has 0.61 eV.", "The search follows a limited number of forms and hops, and can miss a lower path. Of 5 candidate hops, 2 were followed to a saddle."]}, "run_times": {"this_property": ["The learned potential PET-MAD, relaxations and nudged elastic bands for a vacancy's hops (51 atoms, at least 2 paths, minima and saddles relaxed again with 311 atoms): 3.9 min on 16 vCPUs (AMD EPYC).", "The learned potential PET-MAD, finite-difference Hessian to precondition DFT's steps, 2 runs (51 atoms): 46 to 47 s each on 4 vCPUs (AMD EPYC).", "r²SCAN single point, 3 runs (51 atoms, 1 k-point, charged cell): 17 to 21 s each on 4 vCPUs (AMD EPYC), summing to 55 s.", "Together these used 72 vCPU-minutes."]}}